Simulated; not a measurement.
{"formula": "KSnBr2F", "space_group": "P2_1/m", "property": "spin–orbit splittings at the band edges", "method": {"name": "r²SCAN with spin–orbit coupling", "program": "dft", "known_error": "In our tests on 11 semiconductors with no atom heavier than tellurium, r²SCAN's split-off energies were typically 5% under the measured ones (in Carrier and Wei, arXiv:cond-mat/0403409), while its gaps are usually too narrow, and its spin splittings have had only one test against measurement (Sakano et al., arXiv:1205.3005)."}, "notes": ["The bands, and so the gap, were made self-consistent with spin–orbit coupling, with no atom moved.", "The crystal has an inversion, which with time reversal keeps every level twofold, so no band's spins are split.", "Coordinates of k are in the reciprocal axes of the conventional cell.", "The remaining notes are on the crystal's structure and ground state.", "The gap of a halide in r²SCAN+rVV10 is typically 25 to 35% too narrow, by our tests."], "structure": {"cell": {"a": 7.794, "b": 4.243, "c": 8.568, "beta": 108.78}, "sites": [["K", "2e", 0.1645, 0.25, 0.3963], ["Sn", "2e", 0.6385, 0.25, 0.1692], ["Br", "2e", 0.1194, 0.25, 0.8714], ["Br", "2e", 0.5503, 0.25, 0.7029], ["F", "2e", 0.8172, 0.25, 0.4063]], "relaxed_in": "r²SCAN+rVV10", "starting_structure": "a calculated one from the Alexandria database"}, "values": {"r²SCAN_gap_without_the_coupling_eV": 3.28, "r²SCAN_gap_with_the_coupling_eV": 3.23, "valence_top_at": "near k = (0.5, 0.21, −0.5)", "conduction_bottom_at": "zone-boundary point k = (0.5, 0, −0.5)", "valence_spin_splitting_meV": 0, "valence_spin_splitting_coefficient_α_eV_Å": 0, "conduction_spin_splitting_meV": 0, "conduction_spin_splitting_coefficient_α_eV_Å": 0}, "ground_state": {"method": "r²SCAN+rVV10", "program": "dft", "energy_above_hull_meV_per_atom": 0, "magnetic_order": "none"}, "notes_on_the_results": {"notes": ["Without the coupling, neither edge is a threefold level that lies clear of the other bands, so no split-off energy is given."]}, "run_times": {"this_property": ["r²SCAN single point, 2 runs (10 atoms): 15 s (36 k-points) and 18 s (144 k-points) on 4 vCPUs (Intel Xeon).", "r²SCAN single point with band energies (10 atoms, 36 k-points, bands at 97 k-points): 9 s on 16 vCPUs (Intel Xeon).", "r²SCAN single point with band energies, 2 runs (10 atoms, 36 k-points): 7 s (bands at 26 k-points) and 8 s (bands at 32 k-points) on 4 vCPUs (AMD EPYC).", "r²SCAN+SOC single point with band energies (10 atoms, 36 k-points, with a search for the band edges over many further k-points): 13 s on 16 vCPUs (Intel Xeon).", "Together these used 9.1 vCPU-minutes."]}}